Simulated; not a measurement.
{"formula": "HfTiSn", "space_group": "P-62m", "property": "relaxed structure and formation energy", "method": {"name": "r²SCAN", "program": "dft", "known_error": "On alloys and other crystals with few anions or none in our tests, it missed measured formation enthalpies by 0.05 eV per atom and volumes by 1.5% on average. Its competing phases and elements may have used any of our builds. Put on one zero, their energies agreed within 0.13 meV per atom in nine of ten, but about one magnetic run in fifty ended in another state."}, "notes": ["A learned potential took the relaxation's first steps, and DFT finished it. No distortion of lower symmetry was looked for, except any that an order of spins or orbitals brings, so the crystal may be unstable against one.", "The values with spin–orbit coupling rest on a further run, with no atom moved. All the others leave it out.", "The hull is built from a list of measured and predicted phases of these elements, in the same method. Most of those were relaxed by a learned potential and then loosely by DFT, which in a few left the potential's cell as it was.", "In our tests the cohesive energies of 22 transition metals missed by 0.4 eV per atom on average, and a compound carries its elements' errors in proportion.", "The states at the Fermi level are averaged over about 0.1 eV.", "A label such as Sn1 counts that element's sites, in the structure's order.", "The formation energy is relative to hcp Hf, ω-Ti (lower in r²SCAN than its usual form) and grey Sn.", "Our list of phases has no other structure of this formula, so none was compared.", "r²SCAN puts grey tin, the reference for Sn, about 0.1 eV per atom too far below white tin, the metal (against the real difference in Mehl et al., arXiv:2010.07168). So a metal's formation energy can be about 0.1 eV too high for each Sn atom, as our fit to measured intermetallics also finds, with a wide scatter. That changes its energy above the hull only where elemental Sn is a competing phase."], "values": {"formation_energy_eV_per_atom": -0.39, "energy_above_hull_meV_per_atom": 43, "cohesive_energy_eV_per_atom": 5.16, "band_gap_eV": 0.0, "states_at_fermi_level_per_eV_per_atom": 0.52, "unenhanced_sommerfeld_coefficient_mJ_per_K2_per_mol_of_atoms": 1.23, "density_g_per_cm3": 9.36, "volume_Å3_per_atom": 20.4, "magnetic_order": "none", "formation_energy_with_spin_orbit_eV_per_atom": -0.39, "band_gap_with_spin_orbit_eV": 0.0, "states_at_fermi_level_with_spin_orbit_per_eV_per_atom": 0.52, "dimensions_of_bonding": 3, "is_polar": false, "nearest_neighbours_Å": {"Ti–Sn": 2.7, "Hf–Sn": 2.97}, "neighbours": {"Hf": "5 Sn (4 at 2.97 and 1 at 2.99 Å) and 6 Ti (2 at 3.19 and 4 at 3.25 Å)", "Ti": "4 Sn (2 at 2.70 and 2 at 2.81 Å), 6 Hf (2 at 3.19 and 4 at 3.25 Å) and 2 Ti at 3.29 Å", "Sn1": "6 Ti at 2.70 Å and 3 Hf at 2.99 Å", "Sn2": "3 Ti at 2.81 Å and 6 Hf at 2.97 Å"}, "shortest_distances_of_other_pairs_Å": {"Hf–Hf": 3.84, "Sn–Sn": 3.84}, "lowest_mixture_of_other_formulas": [{"formula": "Hf3Ti2Sn3", "space_group": "P6_3/mcm", "share_of_atoms": 0.762, "formation_energy_eV_per_atom": -0.482, "structure_is_by_analogy": true}, {"formula": "Ti3Sn", "space_group": "Pm-3n", "share_of_atoms": 0.191, "formation_energy_eV_per_atom": -0.344, "structure_is_by_analogy": true}, {"formula": "Hf", "share_of_atoms": 0.048}], "energy_above_that_mixture_meV_per_atom": 43}, "structure": {"cell": {"a": 7.434, "c": 3.837}, "sites": [["Hf", "3f", 0.4023, 0, 0], ["Ti", "3g", 0.7445, 0, 0.5], ["Sn", "1a", 0, 0, 0], ["Sn", "2d", "1/3", "2/3", 0.5]], "relaxed_in": "r²SCAN", "before_relaxation": {"source": "a calculated one from the Open Quantum Materials Database", "space_group": "P-62m", "cell": {"a": 7.452, "c": 3.833}, "sites": [["Hf", "3f", 0.4021, 0, 0], ["Ti", "3g", 0.743, 0, 0.5], ["Sn", "1a", 0, 0, 0], ["Sn", "2d", "1/3", "2/3", 0.5]]}}, "notes_on_the_results": {"notes": ["No lower state came from starting with parallel or opposed spins."]}, "run_times": {"relaxation_and_ground_state": ["The learned potential PET-MAD, first guess at the structure, which DFT may not use (9 atoms): 19 s on 4 vCPUs (Intel Xeon).", "r²SCAN single point, 11 runs: from 19 s (9 atoms, 225 k-points, light settings) to 88 s (18 atoms, 5×5×5 k-mesh, spin-polarised, light settings) on 4 vCPUs (Intel Xeon), summing to 7.4 min.", "r²SCAN single point, 3 runs (18 atoms, spin-polarised, light settings): from 30 s (162 k-points) to 38 s (180 k-points) on 16 vCPUs (AMD EPYC), summing to 1.7 min.", "r²SCAN relaxation (9 atoms, 250 k-points, 6 steps): 51 s on 4 vCPUs (Intel Xeon).", "r²SCAN single point with band energies (9 atoms, 270 k-points, bands at 128 k-points): 9 s on 16 vCPUs (AMD EPYC).", "r²SCAN single point with density of states (9 atoms, 128 k-points, 1,024-point k-mesh for the density of states): 29 s on 4 vCPUs (Intel Xeon).", "r²SCAN+SOC single point with density of states (9 atoms, 128 k-points, 1,024-point k-mesh for the density of states): 23 s on 16 vCPUs (AMD EPYC).", "Together these used 72 vCPU-minutes."]}}